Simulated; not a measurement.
{"fragment": "BBB", "formula": "B3", "face": "IrSi(011)", "about": "Part of a survey of atoms and small clusters of C, B, Si and P, some with N or O, which a precursor or co-reactant might leave in the thermal atomic layer deposition of IrSi on itself. The slab was cut from the crystal at rev-vdW-DF2's lattice (a = 5.556, b = 3.295, c = 6.265 Å), and is 7.4 Å thick, with its lowest 50% of atoms held and Si outermost. In rev-vdW-DF2 it had the lowest surface energy, by only 1 to 3%, of 38 endings of 9 low-index faces that aren't polar, each in its smallest cell, at chemical potentials midway between those of the film's equilibria with its two neighbouring solids. In rev-vdW-DF2's tests of this slab with Cl, CO and an adatom, a finer k-mesh than the energies' moved an energy of adsorption by up to 0.03 eV (1.6%), and more held layers by 0.07 eV (4.1%), where the percentages are of those energies' mean size.", "method": "Plane-wave PAW DFT. rev-vdW-DF2 made the structures and vibrations, from starts that learned potentials proposed, and r²SCAN+rVV10, optB88-vdW and RPBE are single points on those structures. optB88-vdW is close kin to rev-vdW-DF2, so their agreement shows little, and RPBE has no dispersion, so it binds large fragments too weakly. A star marks what is adsorbed. Each fragment is alone in its cell on a clean face, where a film that grows is crowded and rough. Energies are electronic, with no zero-point energy unless they say so. The slab is Ir48Si48, with its lowest 48 atoms held, in a cell of 1.57 nm² by 22.5 Å, with a dipole correction. Its k-mesh is 2×2 shifted for structures and 2×2 shifted for energies, which are extrapolated from a Gaussian smearing of 0.2 eV. Each energy had a search for lower electronic states. rev-vdW-DF2's also tested for a magnet, and the other methods have spin only where it found one. Free molecules and solids were relaxed in rev-vdW-DF2 too, in cells and meshes of their own, and each method has one cutoff for them and the slab. Atoms count as bonded within 1.22 times the sum of their covalent radii plus 0.1 Å, and hollows of different stacking aren't told apart. Wavenumbers are with the slab held still, so by the reduced mass the stretch of a bond to one of its atoms is too low, by up to about half where that atom is much the lighter.", "search": "The learned potential PET-MAD relaxed 112 starts, which were made by docking it at random sites. It then tried 64 changes to the lowest. Another learned potential relaxed 144 more starts. DFT relaxed 5 of the proposed structures.", "known_errors": ["Against 9 binding energies of H, O and small molecules on Ru, Rh and Ir, derived from measurements, the mean absolute error was 0.33 eV (29% of the mean size) in rev-vdW-DF2, 0.49 (43%) in r²SCAN+rVV10, 0.33 (29%) in optB88-vdW and 0.29 (25%) in RPBE. In rev-vdW-DF2, all of them were too strong. RPBE's error is mostly that of NH₃ and two alkanes, which it binds too weakly or not at all. In rev-vdW-DF2, 7 differences between them of over 0.2 eV (0.61 on average) were 25% off, and 100% had the right sign. So rev-vdW-DF2 missed our pass mark (0.2 eV and 25%, with differences under 50% off and 85% right in sign). Trends between faces are barely tested. No measured case had a halogen, a precursor or a large ligand, or was on Mo or a compound.", "No measured case had B, Si, P, a bare cluster or a C–C scission, and the error in an energy of formation grows with each atom.", "A random 75 early fragments were searched again, about three times as hard and from another seed. In rev-vdW-DF2 that found a state over 0.1 eV lower (3% of a mean formation energy) in 6 of them, by at most 0.8 eV. The larger ones among them had had about 50 to 65 starts on PET-MAD, where later ones have 112."], "first_starts_that_became_something_else_on_PET-MAD": {"cyclo[BBB]*": 13}, "formation_energy_eV": {"reaction": "3 BH3(g) → BBB* + 4.5 H2(g)", "rev-vdW-DF2": -1.66, "r²SCAN+rVV10": -1.63, "optB88-vdW": -1.25, "RPBE": -1.08, "range": "0.58 eV, 41% of their mean size (0.41 eV without RPBE)", "signs": "agree"}, "formation_energy_per_atom_eV": {"rev-vdW-DF2": -0.55, "r²SCAN+rVV10": -0.54, "optB88-vdW": -0.42, "RPBE": -0.36}, "in_rev-vdW-DF2": {"bonded": "B to 1 Ir and 1 Si; B to 2 Ir; B to 3 Ir and 2 Si", "bonds_to_the_slab_Å": {"B1–Si(s)": [2.02], "B1–Ir(s)": [2.13], "B2–Ir(s)": [2.26, 2.27], "B3–Ir(s)": [2.1, 2.19, 2.6], "B3–Si(s)": [2.37, 2.52]}, "own_bonds_Å": {"B1–B2": 1.63, "B2–B3": 1.68}, "bader_charge_e": -0.28, "bader_charges_e": {"B1": -0.48, "B2": 0.11, "B3": 0.08}, "work_function_eV": {"clean": 4.95, "with_it": 5.03}, "d_band_centre_of_the_bonded_atoms_when_clean_eV": -2.11, "largest_move_of_a_slab_atom_Å": 0.29, "wavenumbers_cm-1": "217 290 334 410 470 475 523 812 1090", "poses_and_their_eV_above_it_on_the_structures_mesh": [["B to 1 Ir and 1 Si; B to 2 Ir; B to 3 Ir and 2 Si", 0.0], ["B to 2 Ir; B to 1 Ir and 1 Si; B to 2 Ir and 2 Si", 0.01], ["B to 2 Ir and 2 Si; B to 1 Ir and 1 Si; B to 2 Ir", 0.16], ["B to 2 Ir and 2 Si; B to 2 Ir and 1 Si; B to 3 Ir and 2 Si", 0.24]], "structure_Å": "B1 0.00 0.00 1.08; B2 0.14 -1.62 1.04; B3 -0.83 -2.91 0.60; Ir(s) -0.95 -0.67 -0.70; Si(s) -0.60 1.74 0.25; Ir(s) 1.72 -1.42 -0.56; Si(s) -0.21 -2.70 -1.67; Ir(s) -2.59 -3.00 -0.54; Ir(s) -0.51 -4.80 -0.47; Si(s) 1.52 -3.70 0.11"}, "run_times": ["a search for a fragment's poses with the learned potential PET-MAD (99 atoms): 349 s on 16 vCPUs (Intel Xeon).", "relaxations with a learned potential, and not DFT (99 atoms): 17 s on one shared H100.", "rev-vdW-DF2 relaxation of a slab, 6 runs (96 to 99 atoms): 55 to 218 s each on 16 vCPUs (AMD EPYC, Intel Xeon).", "rev-vdW-DF2 single point on a slab, with a search for lower electronic states, 4 runs (96 to 99 atoms): 24 to 921 s each on 16 vCPUs (AMD EPYC, Intel Xeon).", "r²SCAN+rVV10 single point on a slab, with a search for lower electronic states, 2 runs (96 to 99 atoms): 126 to 174 s each on 16 vCPUs (AMD EPYC).", "optB88-vdW single point on a slab, with a search for lower electronic states, 2 runs (96 to 99 atoms): 24 to 103 s each on 16 vCPUs (AMD EPYC, Intel Xeon).", "RPBE single point on a slab, with a search for lower electronic states, 2 runs (96 to 99 atoms): 22 to 25 s each on 16 vCPUs (AMD EPYC).", "rev-vdW-DF2 force constants of an adsorbate by finite differences in the DFT code (99 atoms): 457 s on 16 vCPUs (Intel Xeon)."]}